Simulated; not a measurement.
{"formula": "YCr5Fe7", "space_group": "Imm2", "property": "relaxed structure and formation energy", "method": {"name": "r²SCAN", "program": "dft", "known_error": "On magnetic metals in our tests, it missed measured formation enthalpies by 0.08 eV per atom and volumes by 2% on average. Its competing phases and elements may have used any of our builds. Put on one zero, their energies agreed within 0.13 meV per atom in nine of ten, but about one magnetic run in fifty ended in another state."}, "notes": ["A learned potential took the relaxation's first steps, and DFT finished it. No distortion of lower symmetry was looked for, except any that an order of spins or orbitals brings, so the crystal may be unstable against one.", "The hull is built from a list of measured and predicted phases of these elements, in the same method. Most of those were relaxed by a learned potential and then loosely by DFT, which in a few left the potential's cell as it was.", "In our tests the cohesive energies of 22 transition metals missed by 0.4 eV per atom on average, and a compound carries its elements' errors in proportion.", "The states at the Fermi level are averaged over about 0.1 eV.", "A label such as Cr1 counts that element's sites, in the structure's order.", "r²SCAN puts the magnetic metals Cr, Fe and Co too low in energy beside many of their compounds, so one that has been made can seem unstable, most of all where that element is among its competing phases. In our tests, the formation energies of CoSb, Co₂P, Zr₂Co, HfCo₂, FeGe, FeSi and Cr₃Si lay about 0.1 to 0.2 eV per atom above measured ones, but those of Pt's alloys with Cr or Fe (CrPt₃, FePt, FePt₃ and Fe₃Pt) lay about as far below.", "r²SCAN can give a metal moments that are too large, or that the real one lacks, and can choose the wrong order.", "r²SCAN's large moments on Cr made several metals' volumes over 5% too large in our tests."], "caution": "Some of these results are doubtful; see the notes after them.", "values": {"formation_energy_eV_per_atom": 0.164, "energy_above_hull_meV_per_atom": 170, "cohesive_energy_eV_per_atom": 4.01, "band_gap_eV": 0.0, "states_at_fermi_level_per_eV_per_atom": 0.54, "unenhanced_sommerfeld_coefficient_mJ_per_K2_per_mol_of_atoms": 1.27, "density_g_per_cm3": 6.83, "volume_Å3_per_atom": 13.83, "magnetic_order": "ferrimagnetic", "kind_of_order_is_decided_in_this_method": true, "net_moment_μB_per_formula_unit": 13.26, "dimensions_of_bonding": 3, "is_polar": true, "nearest_neighbours_Å": {"Cr–Cr": 2.35, "Fe–Fe": 2.39, "Cr–Fe": 2.48, "Y–Fe": 3.02}, "neighbours": {"Y": "14 Fe at 3.02 to 3.29 Å and 6 Cr at 3.09 to 3.16 Å", "Cr1": "5 Cr (1 at 2.35 and 4 at 2.95 Å), 8 Fe (4 at 2.65, 2 at 2.72 and 2 at 2.79 Å) and 1 Y at 3.15 Å", "Cr2": "7 Cr (1 at 2.35, 2 at 2.70 and 4 at 2.94 Å), 6 Fe (4 at 2.66 and 2 at 2.72 Å) and 1 Y at 3.16 Å", "Cr3": "6 Fe (4 at 2.48 and 2 at 2.71 Å), 4 Cr (2 at 2.65 and 2 at 2.70 Å) and 2 Y at 3.11 Å [distorted icosahedron]", "Cr4": "6 Cr at 2.40 to 2.95 Å, 7 Fe at 2.64 to 2.74 Å and 1 Y at 3.09 Å", "Fe1": "6 Fe (4 at 2.46 and 2 at 2.57 Å), 4 Cr at 2.72 Å and 2 Y at 3.08 Å [distorted icosahedron]", "Fe2": "5 Fe (2 at 2.45, 2 at 2.56 and 1 at 2.57 Å), 5 Cr at 2.71 to 2.79 Å and 2 Y at 3.02 Å [distorted icosahedron]", "Fe3": "5 Fe at 2.39 to 2.56 Å, 5 Cr at 2.48 to 2.67 Å and 2 Y at 3.27 and 3.29 Å [icosahedron]"}, "lowest_mixture_of_other_formulas": [{"formula": "Cr", "share_of_atoms": 0.385}, {"formula": "Y6Fe23", "space_group": "Fm-3m", "share_of_atoms": 0.372, "formation_energy_eV_per_atom": -0.017, "structure_is_from": "the Materials Project"}, {"formula": "Fe", "share_of_atoms": 0.244}], "energy_above_that_mixture_meV_per_atom": 170}, "structure": {"cell": {"a": 4.837, "b": 8.582, "c": 8.664}, "sites": [["Y", "2a", 0, 0, 0], ["Cr", "2a", 0, 0, 0.364], ["Cr", "2a", 0, 0, 0.6354], ["Cr", "2b", 0, 0.5, 0.2737], ["Cr", "4d", 0, 0.3604, 1.0011], ["Fe", "2b", 0, 0.5, 0.7197], ["Fe", "4d", 0, 0.2903, 0.508], ["Fe", "8e", 0.2473, 0.2511, 0.7518]], "relaxed_in": "r²SCAN", "before_relaxation": {"source": "a calculated one from the Materials Project", "space_group": "Imm2", "cell": {"a": 4.737, "b": 8.272, "c": 8.323}, "sites": [["Y", "2a", 0, 0, 0], ["Cr", "2a", 0, 0, 0.3637], ["Cr", "2a", 0, 0, 0.6284], ["Cr", "2b", 0, 0.5, 0.2731], ["Cr", "4d", 0, 0.3679, 0.9942], ["Fe", "2b", 0, 0.5, 0.7191], ["Fe", "4d", 0, 0.2748, 0.4966], ["Fe", "8e", 0.2494, 0.248, 0.7459]]}}, "notes_on_the_results": {"notes": ["The formation energy is relative to hcp Y (ferromagnetic in r²SCAN, unlike the real metal; the moments lower that metal by about 40 meV per Y atom), antiferromagnetic bcc Cr and ferromagnetic bcc Fe.", "Another structure of this formula, one from the Materials Project in space group Imm2 too, with much the same sites, lies 7 meV per atom above the crystal.", "A non-collinear magnetic order, of which none was calculated, is likely to be lower.", "In its magnetic order, a distortion strains the crystal by up to 0.4% and shifts atoms by up to 0.09 Å, which is averaged out in the structure that is given."]}, "run_times": {"relaxation_and_ground_state": ["The learned potential PET-OMat, first guess at the structure, which DFT may not use (13 atoms): 9 s on 4 vCPUs (AMD EPYC).", "r²SCAN single point (13 atoms, 75 k-points, spin-polarised): 4.3 min on 4 vCPUs (AMD EPYC).", "r²SCAN single point, 2 runs (13 atoms, 256 k-points, spin-polarised, light settings): 6.5 min each on 16 vCPUs (Intel Xeon).", "r²SCAN relaxation, 8 runs (spin-polarised): from 23 s (13 atoms, 256 k-points, 9 steps) to 2.3 min (13 atoms, 256 k-points, 10 steps) on 16 vCPUs, summing to 7.7 min.", "r²SCAN single point (13 atoms, 256 k-points, light settings): 17 s on 4 vCPUs (AMD EPYC).", "r²SCAN single point, 76 runs (spin-polarised): from 9 s to 2.6 min (both of those: 13 atoms, 256 k-points, light settings) on 16 vCPUs, summing to 37 min.", "r²SCAN single point with band energies (13 atoms, 500 k-points, bands at 362 k-points, spin-polarised): 3.4 min on 16 vCPUs (Intel Xeon).", "Together these used 17 vCPU-hours."]}}